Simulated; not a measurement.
{"formula": "LiTl2ScBr6", "space_group": "P2_1/c", "property": "electric field gradients and quadrupole couplings", "method": {"name": "r²SCAN+rVV10", "program": "dft", "known_error": "In our tests on 74 crystals, 83 quadrupole couplings of various elements lay typically 10% from the measured ones, and within 25% four times in five, though small ones can be far off."}, "notes": ["The gradients are for atoms at rest. Vzz is the tensor's principal value of largest size. A coupling is the size of eQVzz/h, for the isotope's tabulated quadrupole moment Q (Stone, IAEA, INDC(NDS)-0833, 2021). A site's number counts its element's sites in the structure's order.", "Spin–orbit coupling is left out, which can move the gradients at and beside Tl. In our tests it moved some heavy elements' by next to nothing, and Bi's in Bi₂Se₃ by over half.", "We haven't compared a gradient at Tl with measurement, so the known error doesn't cover it.", "The remaining notes are on the crystal's structure and ground state.", "The gap of a halide in r²SCAN+rVV10 is typically 25 to 35% too narrow, by our tests."], "caution": "Some of these results are doubtful; see the notes after them.", "structure": {"cell": {"a": 7.307, "b": 7.48, "c": 12.793, "beta": 124.54}, "sites": [["Li", "2a", 0, 0, 0], ["Tl", "4e", 0.2327, 0.0585, 0.7489], ["Sc", "2d", 0.5, 0, 0.5], ["Br", "4e", 0.1737, 0.2019, 0.4664], ["Br", "4e", 0.2688, 0.7088, 0.4689], ["Br", "4e", 0.3201, 0.0031, 0.2534]], "relaxed_in": "r²SCAN+rVV10", "starting_structure": "a calculated one from the Alexandria database"}, "values": {"sites": {"Li": {"Vzz_1e21_V_per_m2": -0.008, "asymmetry": 0.72, "isotope": "7Li", "quadrupole_coupling_size_MHz": 0.008, "highest_NQR_line_MHz": 0.0043}, "Tl": {"Vzz_1e21_V_per_m2": -3.65, "asymmetry": 0.95}, "Sc": {"Vzz_1e21_V_per_m2": -0.165, "asymmetry": 0.8, "isotope": "45Sc", "quadrupole_coupling_size_MHz": 0.878, "highest_NQR_line_MHz": 0.175}, "Br1": {"Vzz_1e21_V_per_m2": 10.8, "asymmetry": 0.14, "Vzz_axis": "towards a neighbouring Sc", "isotope": "79Br", "quadrupole_coupling_size_MHz": 80.9, "highest_NQR_line_MHz": 40.6}, "Br2": {"Vzz_1e21_V_per_m2": 11.7, "asymmetry": 0.19, "Vzz_axis": "towards a neighbouring Sc", "isotope": "79Br", "quadrupole_coupling_size_MHz": 87.0, "highest_NQR_line_MHz": 43.8}, "Br3": {"Vzz_1e21_V_per_m2": 11.0, "asymmetry": 0.33, "Vzz_axis": "towards a neighbouring Sc", "isotope": "79Br", "quadrupole_coupling_size_MHz": 81.9, "highest_NQR_line_MHz": 41.7}}}, "ground_state": {"method": "r²SCAN+rVV10", "program": "dft", "energy_above_hull_meV_per_atom": 2, "magnetic_order": "none"}, "notes_on_the_results": {"notes": ["By Löwdin's projections, Br1's p orbital along the axis of Vzz holds 1.78 electrons, and the two across it 1.84 each on average; Br2's p orbital along the axis of Vzz holds 1.77 electrons, and the two across it 1.84 each on average; Br3's p orbital along the axis of Vzz holds 1.78 electrons, and the two across it 1.84 each on average. These counts move charge from anions to cations, so they compare only between sites with like neighbours, and to about 0.03 electron. In our tests an imbalance of under 0.2 electron followed the gradient poorly.", "Where the asymmetry is near 1, Vzz's sign and axis say little."]}, "run_times": {"this_property": ["r²SCAN+rVV10 single point with electric field gradients (20 atoms, 72 k-points): 13 s on 16 vCPUs (Intel Xeon).", "r²SCAN+rVV10 single point (20 atoms, 72 k-points): 16 s on 16 vCPUs (Intel Xeon).", "Together these used 7.7 vCPU-minutes."]}}